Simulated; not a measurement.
{"formula": "Sr2MgNi3Sn4", "space_group": "P-4m2", "property": "electric field gradients and quadrupole couplings", "method": {"name": "r²SCAN", "program": "our DFT code", "known_error": "In our tests on 74 crystals, 83 quadrupole couplings of various elements lay typically 10% from the measured ones, and within 25% four times in five, though small ones can be far off."}, "notes": ["The gradients are for atoms at rest. Vzz is the tensor's principal value of largest size. A coupling is the size of eQVzz/h, for the isotope's tabulated quadrupole moment Q (Stone, IAEA, INDC(NDS)-0833, 2021). A site's number counts its element's sites in the structure's order.", "Spin–orbit coupling is left out, which can move the gradients at and beside Sn. In our tests it moved some heavy elements' by next to nothing, and Bi's in Bi₂Se₃ by over half."], "caution": "Some of these results are doubtful; see the notes after them.", "structure": {"cell": {"a": 4.517, "c": 10.831}, "sites": [["Sr", "2g", 0, 0.5, 0.2547], ["Mg", "1a", 0, 0, 0], ["Ni", "1b", 0.5, 0.5, 0], ["Ni", "2g", 0, 0.5, 0.6174], ["Sn", "1c", 0.5, 0.5, 0.5], ["Sn", "1d", 0, 0, 0.5], ["Sn", "2g", 0, 0.5, 0.854]], "relaxed_in": "r²SCAN", "starting_structure": "a calculated one from the Alexandria database"}, "values": {"sites": {"Sr": {"Vzz_1e21_V_per_m2": 2.65, "asymmetry": 0.28, "isotope": "87Sr", "quadrupole_coupling_size_MHz": 19.5, "highest_NQR_line_MHz": 3.24}, "Mg": {"Vzz_1e21_V_per_m2": -0.26, "asymmetry": 0.0, "Vzz_axis": "along c", "isotope": "25Mg", "quadrupole_coupling_size_MHz": 1.27, "highest_NQR_line_MHz": 0.38}, "Ni1": {"Vzz_1e21_V_per_m2": 0.52, "asymmetry": 0.0, "isotope": "61Ni", "quadrupole_coupling_size_MHz": 2.05, "highest_NQR_line_MHz": 1.03}, "Ni2": {"Vzz_1e21_V_per_m2": -2.04, "asymmetry": 0.02, "isotope": "61Ni", "quadrupole_coupling_size_MHz": 7.98, "highest_NQR_line_MHz": 3.99}, "Sn1": {"Vzz_1e21_V_per_m2": -9.8, "asymmetry": 0.0}, "Sn2": {"Vzz_1e21_V_per_m2": -10.0, "asymmetry": 0.0}, "Sn3": {"Vzz_1e21_V_per_m2": -4.46, "asymmetry": 0.37}}}, "ground_state": {"method": "r²SCAN", "program": "our DFT code", "energy_above_hull_meV_per_atom": 75, "magnetic_order": "none"}, "notes_on_the_results": {"notes": ["The gradient at Ni1 and Ni2 is less sure than the known error says. In our repeats of gradients over 0.3 × 10²¹ V/m² that passed our other checks, our DFT code's and VASP's sizes differed by over a quarter at 17 of 48 sites of Ni and 12 of 44 of Ir, against 4% of all others.", "At Sr, Ni1, Ni2, Sn1, Sn2 and Sn3, a coarser mesh of k-points may change the gradient by up to a quarter, or by 0.04 × 10²¹ V/m² where it is small."]}, "run_times": {"this_property": ["Our DFT code, r²SCAN single point with electric field gradients (10 atoms, 1,800 k-points): 32 s on 16 vCPUs (Intel Xeon).", "Our DFT code, r²SCAN single point with electric field gradients (10 atoms, 784 k-points): 76 s on 4 vCPUs (Intel Xeon).", "Together these used 14 vCPU-minutes."]}}